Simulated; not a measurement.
{"property": "core-level binding energies and their shifts (XPS)", "surface": "bare RuAl(110)", "species": "SiF4 (silicon tetrafluoride), after a reaction on the surface. It is split into F3Si (bonded to the surface's Ru) and F (bonded to the surface's Al and Ru). Within the adsorbate 1 Si–F bond opened.", "structure_from": "r²SCAN+rVV10 in our DFT code relaxed it, after a search with a learned potential. That search was for the whole adsorbate and met this product on the way, so other products may lie lower, and the barrier to it wasn't calculated. In that functional it lies at -0.96 eV from the clean slab and the free adsorbate.", "series": ["Core levels of the products of the adsorption of the compounds SiX4 on bare RuAl(110), changing the ligands", "Core levels of the products of the adsorption of the compounds MF4 on bare RuAl(110), changing the central atom M", "Core levels of the products of the adsorption of SiF4 on bare silicides and aluminides, changing the compound"], "slab": "The slab was cut from the bulk crystal, with 4 atomic layers. The lowest 2 are held at the bulk's places. Here its cell has 32 Ru, 32 Al, Si and 4 F in all, on 1.00 nm², which makes 1.00 of the added species per nm².", "definition": "A binding energy is the energy that takes one electron out of that atom's core shell, with the other electrons relaxed and the nuclei held, as in the main line of an X-ray photoelectron spectrum (XPS). It counts from the Fermi level. For a shift from a gas, the clean face's work function is added. A shift is this line less the other, so that a positive one is a higher binding energy. Its initial-state part is the change in the depth of the shell's Kohn–Sham level without a hole, and its final-state part is the rest, which is negative where the hole is better screened. Satellites, multiplets and vibrations are left out.", "method": "Plane-wave PAW DFT in VASP 6.6.1, in r²SCAN, RPBE and PBEsol, all on that one structure, with a cutoff of 450 eV, real-space projectors, Gaussian smearing of 0.15 eV, a Γ-centred 3×3 mesh, and the Coulomb kernel cut off across the vacuum. The PAW files are Ru, Al_GW, Si_GW and F. Each energy is the difference of two self-consistent total energies, with and without the hole (ΔSCF). The hole is spherical and has no spin, and the rest of the core is frozen. The runs have no spin. The electron goes to the Fermi level. Our own classical correction, for a charge and its mirror image with the calculated dipole, takes out the repulsion of the hole's periodic images. Charges are Bader's, from critic2, and count the hole's own. They're only a rough guide to a shift, since a hole makes its atom's basin swell, and the border between two atoms of one element moves easily. So a species' gain of Bader electrons overstates what the hole draws from the slab, most of all where its atom is bonded to the surface. A bond here is a distance within about 0.4 Å of the sum of two covalent radii.", "scale": "The calculation gives only differences, so each functional is made to match one measured line of each element, which no shift depends on: Si 2p3/2 at 107.1 eV in SiH4 gas (our estimate from the 107.3 eV that Ozaki et al., 2016 give for Si 2p, which we take for the doublet's centre); F 1s at 694.31 eV in HF gas (as given by Beach, 1985); Ru 3d5/2 at 280 eV from the Fermi level in ruthenium (as given by the X-Ray Data Booklet); Al 2p3/2 at 72.7 eV from the Fermi level in aluminium (as given by Preobrajenski et al., 2021).", "known_errors": "Our lab check was on faces of metals, clean and with atoms or small molecules. r²SCAN missed 19 measured shifts of the substrate's own top atoms by 0.07 eV on average, or 20% of their mean size (RPBE by 0.06 eV and PBEsol by 0.06 eV), and by 0.1 at most, and had the right sign in 15 of the 15 of 0.2 eV or more. It missed 34 binding energies by 0.20 eV on average, or 0.05% (RPBE by 0.26 eV and PBEsol by 0.27 eV), and by 0.7 at most. In a change of those from one species or surface to another it missed by 0.29 eV, or 23% of the changes' mean size. That met our own marks. It had no case like this one, with such a species on this sort of substrate, so these values' errors may be larger. The scale of Ru and Al is set in a metallic crystal, and carries over to other materials less well. On such scales r²SCAN's binding energies of gases were off from measurements by -0.1 to +0.1 eV for Sn, -1.2 to -0.3 eV for Ti, -1.1 to -0.3 eV for Cr, +0.3 to +0.4 eV for Fe and +0.2 to +0.9 eV for Co (at most 0.3%), and no other element was tested. A distance between such a line and another element's has that error too, and shifts between like compounds should be surer. On the molecules by which we chose the PAW files, r²SCAN's shifts differed on average from those of all-electron PySCF, whose whole core relaxes, by 0.18 eV for Si (7%; 6 molecules; 0.11 eV in the final-state part alone), 0.03 eV for F (3%; 8 molecules; 0.01 eV in the final-state part alone), 0.34 eV for Ru (5%; 3 molecules; 0.07 eV in the final-state part alone) and 0.15 eV for Al (6%; 6 molecules; 0.09 eV in the final-state part alone). In tests on Al, Cu or Ru, a line moved by 0.02 eV on average and 0.07 at most with the holes twice as far apart, at the same coverage (6 holes, in PBEsol); by 0.01 eV on average and 0.02 at most with a finer k-mesh (6 holes, in PBEsol); by 0.04 eV on average and 0.14 at most with a cutoff of 600 eV and exact projectors (6 holes, in r²SCAN). At the top of a tall species the holes' distance moved one by 0.11 eV. No thicker slab of a metal was tested. No shift of a surface species from a free molecule was checked against measurements, and such a one also has the error of the face's vacuum level. The lines are for this coverage, and include the field of the species in the other cells. In three PBEsol tests outside metals, a quarter of the coverage moved a line by 0.14 to 0.37 eV, or 14 to 27% of the species' change to the vacuum level. A line also depends on its structure: bonds 0.02 Å shorter moved one molecule's Hf 4f by 0.22 eV.", "substrate": {"about": "Its own lines are of a hole in a supercell of 128 atoms of the bulk crystal, at the slab's calculated lattice. The scales' crystals have lattices of their own, so even a pure metal's line can differ a little from the one that sets its scale.", "binding_energy_eV": {"Ru 3d5/2": {"r²SCAN": 278.67, "RPBE": 278.71, "PBEsol": 278.68}, "Al 2p3/2": {"r²SCAN": 71.62, "RPBE": 71.71, "PBEsol": 71.67}}, "clean_face's_work_function_eV": {"r²SCAN": 4.75, "RPBE": 4.58, "PBEsol": 4.8}, "work_function_with_the_species_in_r²SCAN_eV": 5.65}, "lines": [{"line": "Si 2p3/2", "atom": "Si1", "which_is": "Si in F3Si, bonded to 3 F, and to Ru of the surface", "atoms_like_it_with_itself": 1, "bond_lengths_ang": {"F": [1.59, 1.6, 1.66], "surface Ru": [2.33]}, "height_over_the_clean_face's_outermost_heavy_atom_ang": 2.2, "binding_energy_eV": {"r²SCAN": 101.35, "RPBE": 101.3, "PBEsol": 101.28}, "shifts": [{"from": "free SiF4's Si bonded to 4 F", "eV": {"r²SCAN": -5.77, "RPBE": -5.66, "PBEsol": -5.51}, "initial-state_part_in_r²SCAN_eV": -1.89, "final-state_part_in_r²SCAN_eV": -3.88}], "in_r²SCAN": {"bader_charge_without_and_with_the_hole_e": [2.45, 2.15], "species'_gain_of_bader_electrons_with_the_hole": 1.07, "correction_for_the_hole's_images_already_included_eV": -0.03}}, {"line": "F 1s", "atom": "F2", "which_is": "F, bonded to Al and Ru of the surface", "atoms_like_it_with_itself": 1, "bond_lengths_ang": {"surface Al": [1.77], "surface Ru": [2.37]}, "height_over_the_clean_face's_outermost_heavy_atom_ang": 1.4, "binding_energy_eV": {"r²SCAN": 684.25, "RPBE": 684.18, "PBEsol": 684.3}, "shifts": [{"from": "free SiF4's F bonded to Si", "eV": {"r²SCAN": -5.58, "RPBE": -5.58, "PBEsol": -5.43}, "initial-state_part_in_r²SCAN_eV": -1.11, "final-state_part_in_r²SCAN_eV": -4.47}], "in_r²SCAN": {"bader_charge_without_and_with_the_hole_e": [-0.82, -0.1], "species'_gain_of_bader_electrons_with_the_hole": 0.34, "correction_for_the_hole's_images_already_included_eV": -0.01}}, {"line": "F 1s", "atom": "F3", "which_is": "F in F3Si, bonded to Si, and to Ru of the surface", "atoms_like_it_with_itself": 1, "bond_lengths_ang": {"Si": [1.66], "surface Ru": [2.39]}, "height_over_the_clean_face's_outermost_heavy_atom_ang": 2.4, "binding_energy_eV": {"r²SCAN": 685.23, "RPBE": 685.14, "PBEsol": 685.22}, "shifts": [{"from": "free SiF4's F bonded to Si", "eV": {"r²SCAN": -4.59, "RPBE": -4.63, "PBEsol": -4.51}, "initial-state_part_in_r²SCAN_eV": -1.06, "final-state_part_in_r²SCAN_eV": -3.53}], "in_r²SCAN": {"bader_charge_without_and_with_the_hole_e": [-0.84, -0.08], "species'_gain_of_bader_electrons_with_the_hole": 0.6, "correction_for_the_hole's_images_already_included_eV": -0.05}}, {"line": "F 1s", "atom": "F4", "which_is": "F in F3Si, bonded to Si", "atoms_like_it_with_itself": 2, "bond_lengths_ang": {"Si": [1.59]}, "height_over_the_clean_face's_outermost_heavy_atom_ang": 3.3, "binding_energy_eV": {"r²SCAN": 685.23, "RPBE": 685.18, "PBEsol": 685.22}, "shifts": [{"from": "free SiF4's F bonded to Si", "eV": {"r²SCAN": -4.6, "RPBE": -4.59, "PBEsol": -4.51}, "initial-state_part_in_r²SCAN_eV": -1.79, "final-state_part_in_r²SCAN_eV": -2.81}], "in_r²SCAN": {"bader_charge_without_and_with_the_hole_e": [-0.84, -0.05], "species'_gain_of_bader_electrons_with_the_hole": 0.67, "range_of_the_like_atoms'_initial-state_shifts_from_this_one_eV": [0.0, 0.11], "correction_for_the_hole's_images_already_included_eV": -0.14}}, {"line": "Ru 3d5/2", "atom": "Ru5", "which_is": "surface Ru bonded to 6 Al and 4 Ru, and to Si of the species", "atoms_like_it_with_itself": 1, "bond_lengths_ang": {"Al": [2.5, 2.57, 2.57, 2.62, 2.62, 2.64], "Ru": [2.83, 2.95, 3.03, 3.07], "species Si": [2.33]}, "height_over_the_clean_face's_outermost_heavy_atom_ang": 0.0, "binding_energy_eV": {"r²SCAN": 278.91, "RPBE": 278.92, "PBEsol": 278.88}, "shifts": [{"from": "the substrate's own line", "eV": {"r²SCAN": 0.24, "RPBE": 0.21, "PBEsol": 0.19}, "initial-state_part_in_r²SCAN_eV": 0.2, "final-state_part_in_r²SCAN_eV": 0.04}], "in_r²SCAN": {"bader_charge_without_and_with_the_hole_e": [-2.04, -1.94], "correction_for_the_hole's_images_already_included_eV": 0.0}}, {"line": "Al 2p3/2", "atom": "Al6", "which_is": "surface Al bonded to 6 Ru and 3 Al, and to F of the species", "atoms_like_it_with_itself": 1, "bond_lengths_ang": {"Ru": [2.5, 2.54, 2.54, 2.58, 2.74, 2.76], "Al": [2.85, 2.93, 3.0], "species F": [1.77]}, "height_over_the_clean_face's_outermost_heavy_atom_ang": 0.0, "binding_energy_eV": {"r²SCAN": 72.4, "RPBE": 72.46, "PBEsol": 72.41}, "shifts": [{"from": "the substrate's own line", "eV": {"r²SCAN": 0.78, "RPBE": 0.75, "PBEsol": 0.74}, "initial-state_part_in_r²SCAN_eV": 0.7, "final-state_part_in_r²SCAN_eV": 0.08}], "in_r²SCAN": {"bader_charge_without_and_with_the_hole_e": [2.04, 0.87], "correction_for_the_hole's_images_already_included_eV": 0.0}}, {"line": "Ru 3d5/2", "atom": "Ru7", "which_is": "surface Ru bonded to 6 Al and 4 Ru, and to F of the species", "atoms_like_it_with_itself": 2, "bond_lengths_ang": {"Al": [2.5, 2.55, 2.58, 2.59, 2.64, 2.76], "Ru": [2.86, 2.95, 2.98, 3.05], "species F": [2.37]}, "height_over_the_clean_face's_outermost_heavy_atom_ang": 0.0, "binding_energy_eV": {"r²SCAN": 278.53, "RPBE": 278.56, "PBEsol": 278.56}, "shifts": [{"from": "the substrate's own line", "eV": {"r²SCAN": -0.14, "RPBE": -0.14, "PBEsol": -0.12}, "initial-state_part_in_r²SCAN_eV": 0.03, "final-state_part_in_r²SCAN_eV": -0.17}], "in_r²SCAN": {"bader_charge_without_and_with_the_hole_e": [-1.46, -1.34], "correction_for_the_hole's_images_already_included_eV": 0.0}}], "agreement_of_the_functionals": {"shifts_whose_sign_they_agree_on": 7, "shifts_whose_sign_they_disagree_on": 0, "their_mean_span": "0.11 eV, or 3% of the shifts' mean size"}, "clean_face's_top_atoms'_binding_energies_in_r²SCAN_eV": ["Ru bonded to 6 Al and 4 Ru, 0.0 Å deep: 278.53", "Al bonded to 6 Ru and 4 Al, 0.0 Å deep: 71.71", "Al bonded to 8 Ru and 6 Al, 2.1 Å deep: 71.68", "Ru bonded to 8 Al and 6 Ru, 2.1 Å deep: 278.81"], "structure": {"about": "In Å, with z along the outward normal. The atoms with lines are numbered, and the rest of the species and the slab's nearest atoms follow.", "cell_ang": [[11.907, 0.0, 0.0], [-5.954, 8.42, 0.0], [0.0, 0.0, 20.0]], "atoms": ["Si1 0.00 0.00 0.00", "F2 0.75 3.10 -0.77", "F3 1.62 0.28 0.16", "F4 -0.60 1.03 1.05", "Ru5 -0.84 0.06 -2.18", "Al6 0.67 2.05 -2.19", "Ru7 2.13 4.38 -2.21", "F -0.10 -1.41 0.75", "Ru 2.22 0.04 -2.14", "Ru -0.72 4.41 -2.21", "Al 3.66 6.36 -2.20", "Ru -0.78 2.24 -4.27", "Al 0.70 4.36 -4.32", "Al 0.67 -2.02 -2.23", "Ru 2.17 2.23 -4.27", "Al 0.72 6.55 -2.23", "Al 3.66 4.34 -4.30", "Al 0.72 0.12 -4.28", "Al -2.25 2.27 -2.19", "Al -2.29 0.14 -4.37", "Al 3.66 2.22 -2.23", "Ru -3.67 0.13 -2.23", "Ru -0.79 -1.98 -4.30", "Ru 2.20 6.45 -4.31", "Ru 5.18 4.28 -2.22"]}, "run_times": ["the ground state of a slab in VASP, in PBEsol and then RPBE and then r²SCAN (69 atoms): 1,639 s on 16 vCPUs (AMD EPYC).", "a core hole of a slab in VASP, in PBEsol and then RPBE and then r²SCAN, 7 runs (69 atoms): 618 to 1,001 s each on 16 vCPUs (AMD EPYC, Intel Xeon)."]}